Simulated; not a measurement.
{"material": "amorphous SiO₂/largely crystalline HfO₂ with an oxide layer of 75% Nb and 25% Ca", "family": "dipole layers between amorphous silica and largely crystalline hafnia", "design": {"dopant": "Ca", "codopant": "Nb", "share": 75}, "added_cations_1e14_per_cm2": {"Ca": 1.81, "Nb": 5.44}, "method": "Learned potentials made this structure. NEP89 quenched the two films, and PET-MAD relaxed them, and then, with every mass set to 25 u, melted the middle of the stack at 5000 K, held it at 3200 K for 4.5 ps, cooled it to 1400 K in 9 ps and then to 100 K, and relaxed it. r²SCAN at 500 eV (PAW, Γ point, dipole correction) then relaxed it for up to 12 steps, towards 0.12 eV/Å. Atoms tagged 0 stayed where the potentials put them, and those tagged 2 moved as one body. The undoped stacks' and crystalline oxides' values were calculated beforehand in the DFT code, with the same PAW files. A threshold shift is the vacuum step of a blank, which is the same stack with a layer of HfO₂, less this stack's.", "check_against_measurements": "This method missed its check: for six elements, differences between mean shifts were 0.32 V off, where 0.25 was allowed and predicting no change gives 0.44. That supports a large change's direction, and not its size. The other quantities are unchecked. No measured shift was compared for Ca. No measured shift was compared for Nb.", "limits": "There is no silicon channel, gate metal or fixed charge, and the layer was put at the interface by hand. The potentials have no explicit long-range electrostatics. PET-MAD's energies favour large dipoles more than r²SCAN's do, so it probably exaggerates differences between layers. The slab's free faces can set its gap. The melt's height is fixed by an assumed volume for each oxide, which the added thickness mostly repeats.", "note": "This is one small glass. Its step scatters from glass to glass by 0.6 to 1.2 V, depending on the layer, so only the mean of many is a prediction. A state's shares are as the DFT code divides it among the atoms, and another division would give other shares.", "zero_of_the_shifts": "The blank only adds HfO₂ to HfO₂, which should shift nothing, yet its vacuum step lies 0.26 ± 0.05 V from that of the stack with no layer, for an unknown cause. So the zero of these shifts is unsure by about that much, and those from the blank were mostly more negative than the measured ones.", "threshold_shift_of_all_cells_V": {"mean": -0.289, "standard_error": 0.073, "cells": 126, "mean_from_the_stack_with_no_layer": -0.029}, "r2SCAN": {"vacuum_step_hafnia_less_silica_eV": -2.319, "slab_gap_eV": 3.118, "highest_filled_state_shares": {"Si": 0.04, "O": 0.95, "Hf": 0.0, "Nb": 0.01, "Ca": 0.0}, "lowest_empty_state_shares": {"Si": 0.0, "O": 0.32, "Hf": 0.03, "Nb": 0.64, "Ca": 0.01}, "threshold_shift_V": 0.478, "largest_force_left_eV_per_angstrom": 0.05, "dopants": {"Ca": {"effective_coordination_number": 5.89, "oxygen_bond_angstrom": 2.359, "share_of_its_oxygens_on_Si": 0.23, "share_of_its_oxygens_on_Hf": 0.54}, "Nb": {"effective_coordination_number": 4.52, "oxygen_bond_angstrom": 1.915, "share_of_its_oxygens_on_Si": 0.29, "share_of_its_oxygens_on_Hf": 0.5}}, "Si_O_Si_bridges": 45, "oxygens_on_one_Si": 7, "O_O_bonds": 0}, "structure_from_the_learned_potentials": {"cell_angstrom": [10.5, 10.5, 30.0], "elements": "Si O O O O Si Si O O O Si O Si O O Si Si O Si Si O O O O O O O Si O O Si O O O O O O O Si O Si Si O O Si O Si O O O O Si O O O O Si O O O Si O O Si O O Si O O Si Si Si O O O O Hf O O Hf Hf O O O O O Hf O O O O O Hf O O O Hf O O O O O O Hf O O Hf Hf Hf O O O O O Hf O O Hf Hf Hf O O Hf O O Hf O O O O Hf Hf O O Hf O Hf O Hf Hf O Hf Hf O O O O O O O O Nb Nb Nb O Ca O O O O Nb O O Ca Nb O O O Nb", "tags": "1111101001001000110101010100110100111100100110101001001000011110010110111121112112111211121211222122111121221212211111122222212121221122221222221111111111111111111111111", "positions_angstrom": [[8.393, 2.392, 14.18], [7.001, 8.055, 12.554], [4.431, 8.073, 12.088], [7.456, 10.003, 17.082], [7.28, 5.291, 16.984], [1.683, 9.349, 6.127], [9.02, 7.196, 9.738], [3.358, 4.165, 8.723], [4.925, 0.256, 5.885], [8.998, 8.837, 10.044], [9.61, 0.079, 6.312], [5.833, 0.377, 8.352], [3.336, 2.026, 11.676], [0.012, 7.313, 9.004], [5.95, 8.423, 5.556], [5.747, 9.278, 8.622], [8.508, 2.151, 10.19], [2.328, 3.122, 12.302], [7.364, 8.308, 6.4], [6.225, 1.557, 12.215], [2.105, 6.207, 7.971], [3.077, 1.696, 15.623], [8.967, 1.576, 6.134], [10.083, 1.936, 17.339], [4.511, 8.769, 7.676], [5.818, 8.953, 10.174], [7.072, 8.589, 7.983], [4.584, 9.181, 6.082], [8.009, 4.664, 12.454], [2.86, 0.82, 12.721], [1.116, 0.447, 8.432], [4.846, 2.36, 12.135], [8.209, 4.13, 6.824], [3.106, 8.949, 5.404], [7.844, 6.328, 14.162], [3.048, 5.81, 12.482], [9.331, 0.85, 10.567], [5.958, 10.43, 12.34], [8.014, 2.541, 7.056], [8.266, 6.064, 8.724], [7.425, 6.261, 12.423], [0.682, 6.831, 7.599], [0.907, 7.991, 6.521], [9.384, 3.461, 10.595], [5.814, 8.893, 11.8], [1.533, 2.036, 8.417], [9.436, 4.002, 12.129], [8.243, 2.182, 8.628], [1.503, 5.331, 10.392], [2.145, 10.183, 7.439], [6.48, 2.259, 6.648], [10.068, 9.946, 10.567], [10.131, 0.107, 7.869], [10.202, 5.732, 6.943], [6.945, 2.066, 13.555], [7.892, 6.78, 6.23], [8.597, 5.654, 7.174], [3.987, 2.076, 7.457], [8.492, 9.428, 5.992], [0.98, 7.308, 12.215], [1.48, 5.766, 11.968], [3.889, 6.295, 10.088], [7.083, 1.99, 10.929], [5.31, 1.259, 7.089], [0.48, 10.253, 5.433], [3.406, 1.848, 10.076], [3.064, 2.584, 8.656], [1.029, 10.194, 9.852], [5.826, 5.879, 11.985], [2.675, 5.5, 9.29], [4.328, 6.477, 11.677], [0.503, 8.583, 13.074], [8.983, 8.388, 18.951], [1.47, 6.842, 15.93], [1.936, 9.307, 22.782], [7.144, 7.96, 20.66], [7.196, 9.405, 19.112], [5.399, 0.087, 18.949], [8.934, 9.307, 22.78], [3.72, 9.312, 19.009], [1.915, 6.894, 20.47], [3.686, 8.981, 24.595], [3.652, 0.077, 20.936], [5.659, 8.003, 18.678], [3.867, 2.537, 20.158], [1.932, 1.334, 22.58], [0.182, 4.466, 18.927], [0.178, 5.518, 20.869], [10.357, 4.9, 16.731], [5.435, 4.055, 22.781], [7.201, 0.156, 20.916], [8.936, 4.059, 22.784], [5.47, 6.69, 20.473], [1.937, 4.024, 14.739], [3.685, 1.288, 24.535], [0.184, 6.54, 24.545], [3.687, 10.42, 23.064], [8.924, 5.659, 18.93], [7.186, 6.539, 24.54], [1.936, 4.059, 22.779], [2.176, 0.541, 18.659], [8.806, 0.427, 18.964], [7.244, 2.584, 17.645], [5.375, 1.352, 20.504], [0.188, 3.729, 24.594], [7.192, 5.382, 20.878], [5.435, 7.835, 24.171], [0.184, 10.422, 23.065], [1.421, 1.369, 16.872], [7.184, 3.729, 24.596], [1.224, 3.154, 20.016], [0.184, 8.983, 24.594], [8.933, 1.335, 22.584], [9.118, 3.281, 19.557], [7.352, 4.337, 18.98], [9.739, 8.347, 14.104], [5.503, 5.436, 18.828], [8.697, 1.654, 20.543], [8.947, 6.922, 20.496], [8.934, 7.835, 24.171], [8.936, 6.586, 22.586], [3.687, 6.539, 24.543], [5.435, 2.583, 24.17], [5.433, 1.334, 22.584], [0.185, 1.289, 24.537], [2.107, 1.536, 20.482], [7.183, 8.98, 24.595], [3.814, 7.941, 20.462], [5.433, 6.582, 22.587], [1.748, 5.779, 18.783], [8.935, 2.584, 24.17], [1.934, 7.836, 24.174], [0.14, 8.087, 20.801], [6.859, 2.692, 20.305], [0.186, 5.174, 23.071], [5.436, 9.305, 22.778], [3.686, 5.173, 23.069], [7.186, 1.288, 24.541], [0.121, 9.504, 19.261], [7.186, 5.171, 23.069], [1.934, 6.586, 22.59], [1.935, 2.584, 24.166], [7.186, 10.422, 23.067], [3.685, 3.73, 24.594], [0.182, 0.444, 20.79], [0.02, 9.731, 12.096], [3.656, 5.507, 20.942], [0.235, 4.894, 12.56], [1.831, 8.512, 19.119], [8.539, 1.087, 15.164], [1.504, 8.986, 14.304], [0.379, 8.324, 15.77], [8.326, 1.23, 17.064], [1.831, 4.956, 16.266], [9.296, 7.34, 16.268], [7.565, 8.633, 14.8], [9.508, 2.613, 13.028], [1.837, 3.384, 17.469], [0.438, 9.771, 17.05], [0.684, 1.384, 14.9], [2.144, 2.047, 14.05], [3.653, 8.302, 17.226], [8.473, 3.714, 15.117], [3.497, 4.308, 18.962], [8.585, 5.512, 15.771], [5.844, 7.455, 15.743], [3.688, 5.429, 16.74], [8.55, 6.638, 11.184], [4.902, 6.936, 17.124]]}, "structure_after_r2SCAN": {"cell_angstrom": [10.5, 10.5, 30.0], "elements": "Si O O O O Si Si O O O Si O Si O O Si Si O Si Si O O O O O O O Si O O Si O O O O O O O Si O Si Si O O Si O Si O O O O Si O O O O Si O O O Si O O Si O O Si O O Si Si Si O O O O Hf O O Hf Hf O O O O O Hf O O O O O Hf O O O Hf O O O O O O Hf O O Hf Hf Hf O O O O O Hf O O Hf Hf Hf O O Hf O O Hf O O O O Hf Hf O O Hf O Hf O Hf Hf O Hf Hf O O O O O O O O Nb Nb Nb O Ca O O O O Nb O O Ca Nb O O O Nb", "tags": "1111101001001000110101010100110100111100100110101001001000011110010110111121112112111211121211222122111121221212211111122222212121221122221222221111111111111111111111111", "positions_angstrom": [[8.287, 2.297, 14.194], [6.951, 7.973, 12.529], [4.385, 8.029, 12.095], [7.277, 9.719, 16.965], [6.828, 5.285, 16.834], [1.683, 9.349, 6.127], [9.022, 7.171, 9.744], [3.358, 4.165, 8.723], [4.925, 0.256, 5.885], [8.996, 8.801, 10.078], [9.61, 0.079, 6.312], [5.833, 0.377, 8.352], [3.262, 1.948, 11.675], [0.012, 7.313, 9.004], [5.95, 8.423, 5.556], [5.747, 9.278, 8.622], [8.456, 2.105, 10.192], [2.247, 3.019, 12.326], [7.364, 8.308, 6.4], [6.158, 1.481, 12.187], [2.105, 6.207, 7.971], [2.893, 1.475, 15.602], [8.967, 1.576, 6.134], [9.882, 1.733, 17.396], [4.511, 8.769, 7.676], [5.787, 8.908, 10.165], [7.072, 8.589, 7.983], [4.584, 9.181, 6.082], [7.957, 4.608, 12.439], [2.754, 0.702, 12.667], [1.116, 0.447, 8.432], [4.764, 2.254, 12.17], [8.209, 4.13, 6.824], [3.106, 8.949, 5.404], [7.716, 6.209, 14.156], [2.989, 5.767, 12.48], [9.268, 0.805, 10.6], [5.922, 10.357, 12.329], [8.014, 2.541, 7.056], [8.266, 6.064, 8.724], [7.365, 6.196, 12.381], [0.682, 6.831, 7.599], [0.907, 7.991, 6.521], [9.349, 3.39, 10.634], [5.772, 8.83, 11.781], [1.533, 2.036, 8.417], [9.389, 3.946, 12.153], [8.243, 2.182, 8.628], [1.488, 5.272, 10.37], [2.145, 10.183, 7.439], [6.48, 2.259, 6.648], [10.056, 9.929, 10.578], [10.131, 0.107, 7.869], [10.202, 5.732, 6.943], [6.867, 1.984, 13.531], [7.892, 6.78, 6.23], [8.597, 5.654, 7.174], [3.987, 2.076, 7.457], [8.492, 9.428, 5.992], [0.915, 7.252, 12.139], [1.431, 5.709, 11.936], [3.858, 6.301, 10.099], [7.013, 1.944, 10.909], [5.31, 1.259, 7.089], [0.48, 10.253, 5.433], [3.386, 1.832, 10.075], [3.064, 2.584, 8.656], [1.011, 10.211, 9.866], [5.763, 5.817, 11.974], [2.675, 5.5, 9.29], [4.274, 6.438, 11.687], [0.422, 8.49, 13.038], [8.752, 7.979, 18.874], [1.279, 6.619, 15.885], [1.684, 8.924, 22.695], [6.902, 7.575, 20.607], [6.961, 8.968, 19.003], [5.154, -0.409, 18.87], [8.682, 8.924, 22.694], [3.36, 8.989, 18.844], [1.664, 6.493, 20.35], [3.434, 8.597, 24.508], [3.392, -0.326, 20.863], [5.746, 7.395, 18.456], [3.647, 2.113, 20.061], [1.68, 0.951, 22.494], [-0.087, 4.02, 18.781], [-0.079, 5.133, 20.759], [10.133, 4.696, 16.666], [5.183, 3.672, 22.694], [6.957, -0.253, 20.83], [8.684, 3.675, 22.697], [5.243, 6.282, 20.355], [1.721, 3.808, 14.724], [3.433, 0.904, 24.448], [-0.068, 6.157, 24.458], [3.435, 10.036, 22.977], [8.636, 5.243, 18.782], [6.933, 6.155, 24.453], [1.684, 3.675, 22.692], [1.954, 0.18, 18.574], [8.59, 0.043, 18.882], [7.058, 2.278, 17.56], [5.13, 0.895, 20.413], [-0.064, 3.346, 24.507], [6.996, 4.995, 20.825], [5.183, 7.451, 24.084], [-0.068, 10.038, 22.978], [1.195, 1.119, 16.8], [6.932, 3.346, 24.509], [1.034, 2.78, 19.9], [-0.068, 8.599, 24.507], [8.681, 0.952, 22.497], [8.892, 2.933, 19.636], [7.076, 3.919, 18.964], [9.629, 8.187, 14.026], [5.271, 4.869, 18.881], [8.455, 1.245, 20.47], [8.705, 6.499, 20.394], [8.682, 7.452, 24.084], [8.684, 6.203, 22.5], [3.434, 6.155, 24.456], [5.182, 2.2, 24.083], [5.181, 0.95, 22.497], [-0.067, 0.905, 24.45], [1.876, 1.163, 20.408], [6.931, 8.597, 24.508], [3.617, 7.542, 20.196], [5.181, 6.198, 22.5], [1.471, 5.386, 18.676], [8.683, 2.2, 24.083], [1.682, 7.452, 24.088], [-0.102, 7.705, 20.727], [6.603, 2.251, 20.202], [-0.066, 4.79, 22.985], [5.184, 8.922, 22.692], [3.434, 4.789, 22.982], [6.934, 0.904, 24.454], [-0.151, 9.119, 19.2], [6.934, 4.787, 22.982], [1.682, 6.203, 22.503], [1.683, 2.2, 24.08], [6.934, 10.038, 22.98], [3.433, 3.346, 24.508], [-0.056, 0.059, 20.72], [0.007, 9.704, 12.115], [3.375, 5.152, 20.862], [0.188, 4.847, 12.545], [1.528, 8.093, 18.953], [8.435, 0.944, 15.125], [1.395, 8.819, 14.316], [0.215, 8.115, 15.709], [8.159, 0.93, 17.008], [1.621, 4.746, 16.25], [9.102, 7.189, 16.215], [7.406, 8.499, 14.77], [9.451, 2.593, 13.109], [1.586, 3.1, 17.384], [0.166, 9.565, 16.984], [0.518, 1.145, 14.86], [1.992, 1.859, 14.022], [3.607, 7.974, 17.175], [8.228, 3.585, 15.168], [3.237, 3.909, 18.904], [8.316, 5.389, 15.783], [5.537, 7.26, 15.418], [3.499, 5.16, 16.679], [8.516, 6.586, 11.176], [4.869, 6.578, 16.879]]}, "run_times": ["melt and quench of 2 cells with the learned potential PET-MAD, 64 runs (169 atoms): 3,051 to 6,367 s each on 4 vCPUs (AMD EPYC).", "r²SCAN relaxation, 128 runs (169 atoms): 98 to 828 s each on 16 vCPUs (AMD EPYC, Intel Xeon).", "HSE06 single point, 3 runs (169 atoms): 492 to 898 s each on 16 vCPUs (AMD EPYC, Intel Xeon)."]}